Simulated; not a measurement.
{"formula": "NaCrCl4", "space_group": "C2/c", "property": "Bader charges", "method": {"name": "r²SCAN+U+rVV10 (U = 1 eV on Cr), with Bader's analysis of the density", "program": "our DFT code", "known_error": "In our tests on over 100 crystals, our DFT code's and VASP's mean charges of an element differed by 0.01 e in the median, and by about 0.3 e at most, in perchlorates, where our DFT code's match a calculation with all the electrons."}, "notes": ["Sites are numbered by element in the order of the structure's list, and are given only where an element's atoms differ by 0.05 e or more.", "A Bader charge is not an oxidation state: in a salt it's usually smaller, and in an alloy it also counts how the atoms share the space.", "Our own script averages the atoms' charges, and gives any maximum of the density on a bond between two like atoms of a non-metal or metalloid to those atoms.", "The remaining notes are on the crystal's structure and ground state.", "In our tests on five chlorides and bromides, the gap in r²SCAN with a U was up to 1.5 eV too narrow.", "r²SCAN+U+rVV10 can choose the wrong magnetic order, or give one to a crystal that really has none."], "caution": "The crystal's structure or ground state is in some doubt; see the notes after the results.", "structure": {"cell": {"a": 7.078, "b": 15.073, "c": 6.087, "beta": 119.2}, "sites": [["Na", "4e", 0, 0.203, 0.25], ["Cr", "4e", 0, 0.9401, 0.25], ["Cl", "8f", 0.2136, 0.0524, 0.1951], ["Cl", "8f", 0.2304, 0.167, 0.743]], "relaxed_in": "r²SCAN+U+rVV10 (U = 1 eV on Cr)", "starting_structure": "a calculated one from the Alexandria database"}, "values": {"mean_charges_e": {"Na": 0.88, "Cr": 1.67, "Cl": -0.64}, "charges_of_unlike_sites_e": {"Cl1": -0.59, "Cl2": -0.68}, "mean_basin_volumes_Å3": {"Na": 8.9, "Cr": 9.1, "Cl": 30.5}}, "ground_state": {"method": "r²SCAN+U+rVV10", "program": "our DFT code", "energy_above_hull_meV_per_atom": 52, "magnetic_order": "ferromagnetic", "kind_of_order_is_decided_in_this_method": false}, "notes_on_the_results": {"notes": ["The remaining notes are on the crystal's structure and ground state.", "The magnetic order is undecided, since the lowest states are too close to rank with confidence.", "The gap depends on the order: in r²SCAN+U+rVV10 and on the same k-points, another state, with opposed spins and no net moment, has a gap that is 0.09 eV wider."]}, "run_times": {"this_property": ["Our DFT code, r²SCAN+U+rVV10 single point with Bader charges (12 atoms, 160 k-points, spin-polarised): 21 s on 16 vCPUs (AMD EPYC)."]}}